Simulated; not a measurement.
{"formula": "Zr6Zn5In", "space_group": "Immm", "property": "electric field gradients and quadrupole couplings", "method": {"name": "r²SCAN", "program": "dft", "known_error": "In our tests on 74 crystals, 83 quadrupole couplings of various elements lay typically 10% from the measured ones, and within 25% four times in five, though small ones can be far off."}, "notes": ["The gradients are for atoms at rest. Vzz is the tensor's principal value of largest size. A coupling is the size of eQVzz/h, for the isotope's tabulated quadrupole moment Q (Stone, IAEA, INDC(NDS)-0833, 2021). A site's number counts its element's sites in the structure's order.", "Spin–orbit coupling is left out, which can move the gradients at and beside In. In our tests it moved some heavy elements' by next to nothing, and Bi's in Bi₂Se₃ by over half."], "caution": "Some of these results are doubtful; see the notes after them.", "structure": {"cell": {"a": 4.687, "b": 6.929, "c": 14.056}, "sites": [["Zr", "4g", 0, 0.2363, 0], ["Zr", "8l", 0, 0.2565, 0.3297], ["Zn", "2b", 0, 0.5, 0.5], ["Zn", "4i", 0, 0, 0.1691], ["Zn", "4j", 0.5, 0, 0.3373], ["In", "2c", 0.5, 0.5, 0]], "relaxed_in": "r²SCAN", "starting_structure": "a calculated one from the Alexandria database"}, "values": {"sites": {"Zr1": {"Vzz_1e21_V_per_m2": -0.46, "asymmetry": 0.99, "isotope": "91Zr", "quadrupole_coupling_size_MHz": 1.94, "highest_NQR_line_MHz": 0.515}, "Zr2": {"Vzz_1e21_V_per_m2": 1.25, "asymmetry": 0.18, "isotope": "91Zr", "quadrupole_coupling_size_MHz": 5.31, "highest_NQR_line_MHz": 1.58}, "Zn1": {"Vzz_1e21_V_per_m2": 1.86, "asymmetry": 0.84, "isotope": "67Zn", "quadrupole_coupling_size_MHz": 5.48, "highest_NQR_line_MHz": 1.49}, "Zn2": {"Vzz_1e21_V_per_m2": -0.25, "asymmetry": 0.04, "isotope": "67Zn", "quadrupole_coupling_size_MHz": 0.747, "highest_NQR_line_MHz": 0.224}, "Zn3": {"Vzz_1e21_V_per_m2": -1.12, "asymmetry": 0.57, "isotope": "67Zn", "quadrupole_coupling_size_MHz": 3.29, "highest_NQR_line_MHz": 0.936}, "In": {"Vzz_1e21_V_per_m2": 1.83, "asymmetry": 0.77, "Vzz_axis": "along a", "isotope": "115In", "quadrupole_coupling_size_MHz": 34.2, "highest_NQR_line_MHz": 5.41}}}, "ground_state": {"method": "r²SCAN", "program": "dft", "energy_above_hull_meV_per_atom": 41, "magnetic_order": "none"}, "notes_on_the_results": {"notes": ["By Löwdin's projections, In's p orbital along the axis of Vzz holds 1.00 electrons, and the two across it 1.00 each on average. These counts move charge from anions to cations, so they compare only between sites with like neighbours, and to about 0.03 electron. In our tests an imbalance of under 0.2 electron followed the gradient poorly.", "At Zr1, Zr2, Zn1, Zn2 and Zn3, a coarser mesh of k-points may change the gradient by up to a quarter, or by 0.04 × 10²¹ V/m² where it is small.", "Where the asymmetry is near 1, Vzz's sign and axis say little."]}, "run_times": {"this_property": ["r²SCAN single point with electric field gradients, 2 runs (12 atoms): 11 s (432 k-points) and 18 s (960 k-points) on 16 vCPUs (AMD EPYC).", "r²SCAN single point (12 atoms, 432 k-points): 14 s on 16 vCPUs (AMD EPYC).", "Together these used 11 vCPU-minutes."]}}